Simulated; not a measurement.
{"formula": "Ba8SrAu4", "space_group": "C2/m", "property": "Bader charges", "method": {"name": "r²SCAN, with Bader's analysis of the density", "program": "our DFT code", "known_error": "In our tests on over 100 crystals, our DFT code's and VASP's mean charges of an element differed by 0.01 e in the median, and by about 0.3 e at most, in perchlorates, where our DFT code's match a calculation with all the electrons."}, "notes": ["Sites are numbered by element in the order of the structure's list, and are given only where an element's atoms differ by 0.05 e or more.", "A Bader charge is not an oxidation state: in a salt it's usually smaller, and in an alloy it also counts how the atoms share the space.", "Our own script averages the atoms' charges, and gives any maximum of the density on a bond between two like atoms of a non-metal or metalloid to those atoms.", "The values leave out spin–orbit coupling."], "caution": "Some of these results are doubtful; see the notes after them.", "values": {"mean_charges_e": null}, "structure": {"cell": {"a": 23.032, "b": 4.744, "c": 15.747, "beta": 130.58}, "sites": [["Ba", "4i", 0.0404, 0, 0.7423], ["Ba", "4i", 0.2953, 0, 0.9305], ["Ba", "4i", 0.334, 0, 0.659], ["Ba", "4i", 0.3678, 0, 0.4079], ["Sr", "2a", 0, 0, 0], ["Au", "4i", 0.1458, 0, 0.4636], ["Au", "4i", 0.3334, 0, 0.1706]], "relaxed_in": "r²SCAN", "starting_structure": "a calculated one from the Alexandria database"}, "ground_state": {"method": "r²SCAN", "program": "our DFT code", "energy_above_hull_meV_per_atom": 20, "magnetic_order": "ferromagnetic", "kind_of_order_is_decided_in_this_method": false}, "notes_on_the_results": {"notes": ["A run for this analysis departs from the ground state's: a moment differs by 0.50 μB. So one of the two isn't converged, or they are in different states. For that reason its figures, which follow, don't count as the crystal's values.", "Bader charges, in e, as each element's mean: Ba +0.95, Sr −0.83 and Au −1.70.", "Where an element's atoms differ, their charges by site are: Ba1 +0.96, Ba2 +0.98, Ba3 +0.97 and Ba4 +0.91.", "The atoms' regions have mean volumes, in Å³, of: Ba 43.4, Sr 100.9 and Au 51.3.", "The remaining notes are on the crystal's structure and ground state.", "The magnetic order is undecided, since no order with opposed spins was tried. DFT often gives a metal weak moments that the real one lacks, so this one's may not be real."]}, "run_times": {"this_property": ["Our DFT code, r²SCAN single point with Bader charges, 2 runs (13 atoms, 180 k-points, spin-polarised): 6.1 to 8.5 min each on 16 vCPUs (AMD EPYC)."]}}